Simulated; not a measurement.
{"formula": "ScMgGa2", "space_group": "P4/mmm", "property": "relaxed structure and formation energy", "method": {"name": "r²SCAN", "program": "dft", "known_error": "On alloys and other crystals with few anions or none in our tests, it missed measured formation enthalpies by 0.05 eV per atom and volumes by 1.5% on average. Its competing phases and elements may have used one too. Put on one zero, their energies agreed within 0.13 meV per atom in nine of ten, but about one magnetic run in fifty ended in another state."}, "notes": ["A learned potential took the relaxation's first steps, and DFT finished it. No distortion of lower symmetry was looked for, except any that an order of spins or orbitals brings, so the crystal may be unstable against one.", "The hull is built from a list of measured and predicted phases of these elements, in the same method. Most of those were relaxed by a learned potential and then loosely by DFT, which in a few left the potential's cell as it was.", "In our tests the cohesive energies of 22 transition metals missed by 0.4 eV per atom on average, and a compound carries its elements' errors in proportion.", "The states at the Fermi level are averaged over about 0.1 eV.", "The formation energy is relative to hcp Sc (ferromagnetic in r²SCAN, unlike the real metal; the moments lower that metal by about 40 meV per Sc atom), hcp Mg and α-Ga.", "Our list of phases has no other structure of this formula, so none was compared."], "structure": {"cell": {"a": 4.221, "c": 4.028}, "sites": [["Sc", "1a", 0, 0, 0], ["Mg", "1c", 0.5, 0.5, 0], ["Ga", "2e", 0, 0.5, 0.5]], "relaxed_in": "r²SCAN", "before_relaxation": {"source": "a calculated one from the Alexandria database", "space_group": "P4/mmm", "cell": {"a": 4.242, "c": 4.065}, "sites": [["Sc", "1a", 0, 0, 0], ["Mg", "1c", 0.5, 0.5, 0], ["Ga", "2e", 0, 0.5, 0.5]]}}, "values": {"formation_energy_eV_per_atom": -0.492, "energy_above_hull_meV_per_atom": 0, "cohesive_energy_eV_per_atom": 3.35, "band_gap_eV": 0.0, "states_at_fermi_level_per_eV_per_atom": 0.27, "unenhanced_sommerfeld_coefficient_mJ_per_K2_per_mol_of_atoms": 0.64, "density_g_per_cm3": 4.83, "volume_Å3_per_atom": 17.95, "magnetic_order": "none", "dimensions_of_bonding": 3, "is_polar": false, "nearest_neighbours_Å": {"Mg–Ga": 2.92, "Sc–Ga": 2.92}, "neighbours": {"Sc": "8 Ga at 2.92 Å and 4 Mg at 2.98 Å [cuboctahedron]", "Mg": "8 Ga at 2.92 Å and 4 Sc at 2.98 Å [cuboctahedron]", "Ga": "4 Sc at 2.92 Å, 4 Mg at 2.92 Å and 4 Ga at 2.98 Å [cuboctahedron]"}, "lowest_mixture_of_other_formulas": [{"formula": "Sc3Ga5", "space_group": "Pnma", "share_of_atoms": 0.625, "formation_energy_eV_per_atom": -0.655, "structure_is_from": "the Materials Project"}, {"formula": "Mg5Ga2", "space_group": "Ibam", "share_of_atoms": 0.328, "formation_energy_eV_per_atom": -0.142, "structure_is_from": "the Materials Project"}, {"formula": "ScMgGa", "space_group": "P6_3/mmc", "share_of_atoms": 0.047, "formation_energy_eV_per_atom": -0.482, "structure_is_from": "OQMD"}], "energy_above_that_mixture_meV_per_atom": -14}, "notes_on_the_results": {"notes": ["The relaxed crystal is itself among the listed phases, one from Alexandria.", "No lower state came from starting with parallel or opposed spins."]}, "run_times": {"relaxation_and_ground_state": ["The learned potential PET-MAD, first guess at the structure, which DFT may not use (4 atoms): 11 s on 4 vCPUs (Intel Xeon).", "r²SCAN single point, 9 runs: from 3 s (4 atoms, 432 k-points, light settings) to 10 s (8 atoms, 216 k-points, spin-polarised, light settings) on 4 vCPUs, summing to 56 s.", "r²SCAN relaxation (4 atoms, 500 k-points, 5 steps): 22 s on 4 vCPUs (AMD EPYC 7R43).", "r²SCAN relaxation (4 atoms, 2,816 k-points, 4 steps): 6 s on 16 vCPUs (AMD EPYC).", "r²SCAN single point with band energies (4 atoms, 588 k-points, bands at 270 k-points): 9 s on 4 vCPUs (Intel Xeon 6975P-C).", "Together these used 8.1 vCPU-minutes."]}}